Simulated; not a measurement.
{"formula": "SrW2O6", "space_group": "C2/m", "property": "surface energy and band edges", "of": {"face": "(0 2 1)", "termination": "O, with O at 0.13 Å and W at 0.52 Å beneath it as cut"}, "method": {"name": "r²SCAN+U (U = 3 eV on W) on a slab, with HSE06 for the band edges that are marked so", "program": "dft", "known_error": "Magnets with a gap are untested, and on ten faces of other crystals ionisation energies were on average 0.8 eV too low in r²SCAN and 0.4 eV off in HSE06, and up to 1.7 and 1.1 too low. No slab in those tests had a U."}, "notes": ["Those differ slightly, which adds to the error of any difference between the runs, and can by itself fail a check.", "The slab was started in the crystal's magnetic order, and no other was tried at the face.", "The band edges are the crystal's own, and leave out the face's states in the gap.", "The moments are sizes, for each element's outermost atoms, however deep those lie. Each is within a sphere whose radius is about 0.4 of its atom's shortest bond, so a change in that bond at the face changes the value by that alone.", "The cut breaks 5.5 Sr–O (2.56 Å) and 5.5 W–O (1.98 Å) bonds per nm², for the two new faces together.", "The slab is bare and stoichiometric. A learned potential (PET-OMat) chose its cut and starting positions, from which r²SCAN+U relaxed it, with its middle held. A reconstruction may have been missed.", "The values leave out spin–orbit coupling.", "The remaining notes are on the crystal's structure and ground state.", "The gap in r²SCAN+U may be too narrow, but a U on Mo or W can also open a gap in a crystal that is really a metal.", "The magnetic orders were compared without spin–orbit coupling, which is strong on W, and can change which is lowest.", "r²SCAN+U can choose the wrong magnetic order, or give one to a crystal that really has none.", "A U can give moments to a compound with one d electron that really has none, as it does the metal SrVO₃, and VO₂, whose ions really pair."], "caution": "Some of these results are doubtful; see the notes after them.", "structure": {"cell": {"a": 5.118, "b": 9.613, "c": 5.268, "beta": 92.09}, "sites": [["Sr", "2a", 0, 0, 0], ["W", "4h", 0, 0.3416, 0.5], ["O", "4i", 0.3828, 0, 0.7075], ["O", "8j", 0.191, 0.1863, 0.2993]], "relaxed_in": "r²SCAN+U (U = 3 eV on W)", "starting_structure": "a calculated one from the Alexandria database", "slab": {"atoms": 45, "thickness_A": 17.7, "surface_cell": {"a": 5.12, "b": 7.51, "gamma": 71.6}}}, "values": {"surface_energy_J_per_m2": 0.74, "ionisation_energy_eV": 5.07, "electron_affinity_eV": 3.15, "ionisation_energy_hse06_eV": 4.8, "electron_affinity_hse06_eV": 2.96, "gap_at_face_eV": 1.7, "filled_surface_states_above_valence_top_eV": 0.22, "tensile_surface_stress_averaged_over_directions_N_per_m": -0.4, "outer_atoms_move_out_from_slab_middle_A": {"O": -0.19}, "moment_within_spheres_of_topmost_atoms_μB": {"W": 0.35}, "their_moment_within_spheres_in_the_crystal_μB": {"W": 0.45}}, "ground_state": {"method": "r²SCAN+U", "program": "dft", "energy_above_hull_meV_per_atom": 80, "magnetic_order": "ferromagnetic", "kind_of_order_is_decided_in_this_method": false}, "notes_on_the_results": {"notes": ["In HSE06 the crystal and the slab may have their open shells in different states, so its band edges are less sure.", "In the slab's middle, the orbitals that have a U started from the crystal's own filling. Near its faces they went on from a thinner slab's, which had started from that too. The free atoms were slightly shaken. Some or all of the outer W ions ended in another filling than the crystal's. The outer ions' other fillings weren't searched, and one may lie lower.", "The remaining notes are on the crystal's structure and ground state.", "Started from a learned potential's guess instead, DFT relaxes the crystal into another form, with space group C2/m and 14.03 Å³ per atom, which is 4 meV per atom lower.", "The magnetic order is undecided, since the lowest states are too close to rank with confidence.", "The gap depends on the order: in r²SCAN+U and on the same k-points, another state, with opposed spins and no net moment, has a gap that is 0.14 eV wider.", "A U works against bonds between atoms of Mo or W, and favours moments in their place: in our tests with r²SCAN, it removed the pairs of MoO₂'s measured structure, and took the real La₂Mo₂O₇ from 9 to 67 meV per atom above the hull. Here such atoms have moments and lie near enough to bond, so those moments, the structure and any gap may be false, and the crystal may seem more stable than it is."]}, "run_times": {"this_property": ["The learned potential PET-OMat, first guess at the structure, which DFT may not use (9 atoms): 10 s on 4 vCPUs (AMD EPYC).", "The learned potential PET-OMat, screening and relaxations of candidate slabs, 3 runs (at most 96 atoms): from 60 s (1 face) to 5.8 min (13 faces) on 16 vCPUs (Intel Xeon), summing to 8.3 min.", "r²SCAN+U relaxation in a fixed cell, 9 runs (spin-polarised): from 12 s (9 atoms, 84 k-points, 7 steps) to 4.2 min (27 atoms, 12 k-points, cell with vacuum, 11 steps) on 16 vCPUs (AMD EPYC), summing to 14 min.", "r²SCAN+U single point, 2 runs (9 atoms, spin-polarised): 11 s (84 k-points) and 15 s (96 k-points) on 4 vCPUs (AMD EPYC).", "r²SCAN+U single point, 10 runs (spin-polarised): from 15 s (27 atoms, 6 k-points, cell with vacuum) to 70 s (54 atoms, 12 k-points, cell with vacuum) on 16 vCPUs (AMD EPYC), summing to 6.7 min.", "r²SCAN+U single point with band energies, 3 runs (12 k-points, spin-polarised, cell with vacuum): from 2.9 min (45 atoms, bands at 29 k-points) to 3.5 min (54 atoms, bands at 29 k-points) on 16 vCPUs (AMD EPYC), summing to 9.8 min.", "r²SCAN+U single point with band energies (9 atoms, 4×4×4 k-mesh, bands at 1 k-point, spin-polarised): 11 s on 4 vCPUs (AMD EPYC).", "HSE06 single point with band energies (9 atoms, 4×4×4 k-mesh, bands at 3 k-points, spin-polarised): 20 s on 16 vCPUs (AMD EPYC).", "PBEsol+U single point, 2 runs (9 atoms, 3×3×3 k-mesh, spin-polarised): 3 to 4 s each on 4 vCPUs (Intel Xeon 6975P-C).", "PBEsol+U search for the lowest filling of the orbitals (9 atoms, 3×3×3 k-mesh, spin-polarised, light settings): 25 s on 4 vCPUs (Intel Xeon 6975P-C).", "HSE06 single point with band energies (9 atoms, 4×4×4 k-mesh, bands at 3 k-points, spin-polarised): 62 s on 16 vCPUs (Intel Xeon).", "HSE06 single point, 3 runs (6 k-points, spin-polarised, cell with vacuum): from 13 min (27 atoms) to 26 min (36 atoms) on 16 vCPUs (AMD EPYC), summing to 58 min.", "Together these used 26 vCPU-hours.", "These runs were for 3 cuts of its faces together."]}}